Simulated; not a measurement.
{"formula": "Y3IrSn2", "space_group": "Pnma", "property": "electric field gradients and quadrupole couplings", "method": {"name": "r²SCAN", "program": "dft", "known_error": "These runs use the DFT code's usual PAW data, as the ground state did."}, "notes": ["The gradients are for atoms at rest. Vzz is the tensor's principal value of largest size. A coupling is the size of eQVzz/h, for the isotope's tabulated quadrupole moment Q (Stone, IAEA, INDC(NDS)-0833, 2021). A site's number counts its element's sites in the structure's order.", "Spin–orbit coupling is left out, which can move the gradients at and beside Ir and Sn. In our tests it moved some heavy elements' by next to nothing, and Bi's in Bi₂Se₃ by over half.", "The gradients are those of the magnetic state, whose order, uneven filling of the orbitals or slight distortion can give a site a gradient or an asymmetry that the structure's symmetry forbids. Where it makes a site's atoms differ, the largest is given. An NQR line leaves out the hyperfine field of that order, which would split it."], "caution": "The crystal's structure or ground state is in some doubt; see the notes after the results.", "structure": {"cell": {"a": 12.303, "b": 4.379, "c": 11.67}, "sites": [["Y", "4c", 0.0545, 0.25, 0.1315], ["Y", "4c", 0.2408, 0.25, 0.7929], ["Y", "4c", 0.3812, 0.25, 0.0458], ["Ir", "4c", 0.126, 0.25, 0.3708], ["Sn", "4c", 0.0024, 0.25, 0.6921], ["Sn", "4c", 0.3121, 0.25, 0.4997]], "relaxed_in": "r²SCAN", "starting_structure": "a calculated one from the Alexandria database"}, "values": {"sites": {"Y1": {"Vzz_1e21_V_per_m2": -3.79, "asymmetry": 0.23}, "Y2": {"Vzz_1e21_V_per_m2": -6.43, "asymmetry": 0.71}, "Y3": {"Vzz_1e21_V_per_m2": 4.96, "asymmetry": 0.06}, "Ir": {"Vzz_1e21_V_per_m2": 40.8, "asymmetry": 0.06, "Vzz_axis": "at 82° to its shortest bond (to Sn)", "isotope": "191Ir", "quadrupole_coupling_size_MHz": 806, "highest_NQR_line_MHz": 403}, "Sn1": {"Vzz_1e21_V_per_m2": 4.79, "asymmetry": 0.72}, "Sn2": {"Vzz_1e21_V_per_m2": -4.01, "asymmetry": 0.32}}}, "ground_state": {"method": "r²SCAN", "program": "dft", "energy_above_hull_meV_per_atom": 2, "magnetic_order": "ferromagnetic", "kind_of_order_is_decided_in_this_method": false}, "notes_on_the_results": {"notes": ["Among the atoms of Ir, Vzz lies along 2 different directions.", "By Löwdin's projections in the DFT code, Ir's d orbitals hold 8.16 electrons, and dxy + dx²−y² − (dxz + dyz)/2 − dz² is −0.05, with z along the axis of Vzz. These counts move charge from anions to cations, so they compare only between sites with like neighbours, and to about 0.03 electron. A positive imbalance makes Vzz more positive, but uneven p orbitals, which aren't counted, often outweigh it.", "The gradient at Ir is less sure than the known error says.", "At Y1, Y2, Y3, Sn1 and Sn2, a coarser mesh of k-points may change the gradient by up to a quarter, or by 0.04 × 10²¹ V/m² where it is small.", "The remaining notes are on the crystal's structure and ground state.", "DFT often gives a metal weak moments that the real one lacks, so this one's may not be real."]}, "run_times": {"this_property": ["r²SCAN single point with electric field gradients (24 atoms, 320 k-points, spin-polarised): 2.7 min on 16 vCPUs (Intel Xeon).", "r²SCAN single point with electric field gradients on a coarser k-mesh as a check (24 atoms, 144 k-points, spin-polarised): 1.8 min on 16 vCPUs (Intel Xeon).", "r²SCAN single point (24 atoms, 144 k-points, spin-polarised): 2.0 min on 16 vCPUs (AMD EPYC).", "Together these used 1.7 vCPU-hours."]}}